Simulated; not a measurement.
{"formula": "Cs3Bi2Br9", "space_group": "P-3m1", "property": "point defect", "of": {"defect": "interstitial Bi"}, "method": {"name": "r²SCAN+rVV10 supercell at one k-point, searched from several starting structures in PBEsol, corrected for its size, and set against HSE06's band edges", "program": "VASP 6.6.1, with our DFT code for the band edges and the permittivity, and pydefect 0.10.1 for the correction"}, "notes": ["Charges from +3 to −1 were calculated, in a supercell of 56 atoms whose images lie 9.8 Å apart. There, at one mean-value k-point, away from Γ, VASP relaxed 20 defect structures with PBEsol, and then, with r²SCAN+rVV10, the best at each charge that the defect held. A relaxation stops, often at its first step in the second functional, once it is predicted to gain under 4 meV more in the first or 8 meV in the second, and that gain is counted. One that runs out of steps may have up to 50 meV left. The size correction (after Kumagai and Oba) uses a static permittivity taken as 9.5 to 9.7 by axis. In our DFT code's perturbation theory with r²SCAN a polar vibration is too near zero in frequency to fix the permittivity, and that vibration is taken as real and very soft.", "Each charge's spin was chosen at a k-point that splits degenerate levels, and in PBEsol unless another came close there, so a higher one may be the true one. Only its likeliest places were calculated, so a lower one may have been missed. Only the nearest neighbours are listed, so longer bonds may be left out.", "The remaining notes are on the crystal's structure and ground state.", "Without spin–orbit coupling, the gap in r²SCAN+rVV10 of a compound of Pb, Bi or Po can be far wider than the real one, as it is in PbTe and Bi₂Te₃.", "With spin–orbit coupling a gap in r²SCAN+rVV10 is usually too narrow, so it needn't be nearer the real one than the gap without."], "caution": "Some of these results are doubtful; see the notes after them.", "values": {"stable_charges": null, "transition_levels": null, "formation_energy_with_fermi_level_at_valence_band_top_eV": null, "formation_energy_with_fermi_level_in_mid_gap_eV": null}, "structure": {"cell": {"a": 7.896, "c": 9.798}, "sites": [["Cs", "1a", 0, 0, 0], ["Cs", "2d", "1/3", "2/3", 0.336], ["Bi", "2d", "1/3", "2/3", 0.8068], ["Br", "3e", 0.5, 0, 0], ["Br", "6i", 0.1638, 0.8362, 0.6593]], "relaxed_in": "r²SCAN+rVV10", "starting_structure": "a measured one from the Crystallography Open Database"}, "ground_state": {"method": "r²SCAN+rVV10", "program": "our DFT code", "energy_above_hull_meV_per_atom": 0, "magnetic_order": "none"}, "notes_on_the_results": {"notes": ["The band edges are HSE06's, by our DFT code, 3.1 eV apart. Aligned by the mean electrostatic potential, HSE06's valence-band top lies 0.24 eV below r²SCAN+rVV10's, and its conduction-band bottom 0.14 eV above r²SCAN+rVV10's, whose gap is 2.75 eV with the supercell's settings. These values leave out spin–orbit coupling, which narrows the ground state's gap by 0.85 eV. Unless it is said below, a deep level stays put while those edges move, so its depth changes by that edge's shift.", "The defect's levels aren't settled, since at a charge of −1 the whole cell rearranged. Started from the same rearrangement, the perfect supercell gains nothing that matters in PBEsol, so the rearrangement is the defect's own, and reaches too far for this cell.", "The study goes on without counting those runs of the defect, so none of the numbers below is settled. That leaves no calculated state at a charge of −1, though one there may be stable. It may lie far lower, so any formation energy below may be far too high, and any charge beyond those that were calculated is a guess. As the Fermi level rises through the gap, the defect's charge goes from +3 to +1, then 0. (+3/+1) lies 1.69 eV above the valence-band top and 1.45 eV below the conduction-band bottom. It takes more than one electron at once (negative U), and there the charge +2 lies 0.17 eV higher. (+1/0) lies 3.03 eV above the valence-band top and 0.11 eV below the conduction-band bottom. At a charge of 0 the electron has a wide orbital made of the band's own states, so that electron's energy is counted from the conduction-band bottom, and moves with it from r²SCAN to HSE06.", "At a charge of +3, it has 6 Br at 2.80 Å. At a charge of +1, it has 4 Br at 2.91 to 3.02 Å, and 2 Cs atoms have moved 0.9 to 1.0 Å away from it. At a charge of 0, with one unpaired electron and 69% of the atoms' spin on four Bi, it has 4 Br at 2.87 to 3.07 Å, and 2 Cs atoms have moved 0.9 to 1.0 Å away from it.", "Formation energy, not settled: 1.80 eV with the Fermi level in mid-gap (−2.89 eV at the valence-band top and 3.50 eV at the conduction-band bottom), under the conditions of growth that favour the defect most, with a chemical potential, counted from the element at 0 K, of 0.00 eV for Bi, in equilibrium with elemental Bi. Under the conditions that favour it least, it costs 0.36 eV more. Where the energy is below zero, the defect would form until it had moved the Fermi level.", "At a charge of +2 the defect can capture an electron from the conduction-band bottom, which frees 1.62 eV. Its luminescence isn't settled, since its levels aren't, so these numbers are only for information. The atoms then rearrange, by 57.5 amu^½ Å in mass-weighted distance, and give 1.00 eV to phonons, so the emission peaks at 0.62 eV. Of that relaxation, 0.23 eV is the correction for the cell's size, mostly for the ions' polarisation beyond it. The motion and its forces are only those within the cell. An atom moves by 1.5 Å or more, so that distance is too long if a like site lies nearer. By the forces that set off that motion, the phonons' mean energy is 6 meV, and so the Huang–Rhys factor is 173. That makes the band 0.18 eV wide at half its height in the cold, and 0.54 eV at 300 K. The two states' parabolas cross 0.10 eV up, which is the classical barrier to capture without light. Any error in HSE06's gap passes into these energies. This capture is at the level (+2/+1), 1.51 eV above the valence-band top and 1.62 eV below the conduction-band bottom. That isn't among the levels above, since the state at a charge of +2 misses being stable by 0.17 eV where it comes nearest. In that state, with one unpaired electron and 77% of the atoms' spin on three Bi, it has 6 Br at 2.81 to 2.91 Å.", "At a charge of +3, +1 and −1 at least one starting structure didn't settle, or rearranged the whole cell, and is left out. The search stops at a charge of +3, though the defect has more electrons to lose. So a level may be missing, and the formation energy too high where the Fermi level is low.", "These further numbers aren't settled. A state at a charge of −1 isn't counted, since the whole cell rearranged. If it is counted, then by r²SCAN+rVV10's own states, at +3, +2, +1, 0 and −1, (+1/−1) lies 1.05 eV below the conduction-band bottom.", "Another form of this crystal is 4 meV per atom lower, so this one may be unstable to a distortion that this supercell can't hold."], "on_the_method": {"known_error": "This sort of defect wasn't checked systematically, but donors' levels deeper than 0.1 eV were 0.4 eV from measured ones on average, and anion vacancies' 0.6 eV; formation energies were 0.5 eV off for Schottky and Frenkel pairs, nearly all in halides, and a like calculation of neutral oxygen vacancies was 0.8 eV off."}}, "run_times": {"this_property": ["Our DFT code, r²SCAN single point, 2 runs (14 atoms): 8 s (18 k-points) and 23 s (100 k-points) on 4 vCPUs (AMD EPYC).", "Our DFT code, r²SCAN single point with band energies (14 atoms, 18 k-points, bands at 45 k-points): 11 s on 16 vCPUs (AMD EPYC).", "Our DFT code, r²SCAN single point with band energies (14 atoms, 18 k-points, bands at 15 k-points): 18 s on 4 vCPUs (AMD EPYC).", "Our DFT code, HSE06 single point with band energies (14 atoms, 18 k-points, bands at 2 k-points): 85 s on 16 vCPUs (Intel Xeon).", "Our DFT code, r²SCAN single point with band energies (14 atoms, 36 k-points, bands at 4 k-points): 14 s on 4 vCPUs (Intel Xeon).", "Our DFT code, r²SCAN DFPT Γ-point phonons, permittivity and Born charges with their ground state (14 atoms, 36 k-points, further k-points of its own for the field's response): 56 s on 16 vCPUs (Intel Xeon).", "pydefect, finite-size charge corrections, 26 runs: 2 to 3 s each on 4 vCPUs (AMD EPYC), summing to 57 s.", "Its runs, timed or not, include those on the perfect crystal, and any on an element, but not those behind its hull of competing phases."]}}